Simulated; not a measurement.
{"formula": "Mn4AsP3", "space_group": "Pmm2", "property": "magnetic ground state among collinear orders", "method": {"name": "r²SCAN", "program": "dft", "known_error": "On metals of V to Ni other than oxides and halides in our tests, it told rightly whether a magnet has a net moment or is an antiferromagnet in 82 of 96, made strong magnets' net moments 14% too large on average, and gave moments to 13 of 22 that have no magnetic order. Its competing phases and elements may have used any of our builds. Put on one zero, their energies agreed within 0.13 meV per atom in nine of ten, but about one magnetic run in fifty ended in another state."}, "notes": ["The moments are spins alone, and a site's is that within a sphere whose radius is about 0.4 of its atom's shortest bond.", "A label such as Mn1 counts that element's sites, in the structure's order.", "Plain r²SCAN's moments in the antiferromagnetic metals that we tested were about right where the measured ones are large, but 1 to 2 μB too high where those are about 2 μB or less. Plain r²SCAN also gives moments, small or large, to many metals that have no magnetic order.", "r²SCAN's large moments on Mn made several metals' volumes over 5% too large in our tests."], "caution": "Some of these results are doubtful; see the notes after them.", "values": {"magnetic_order": "antiferromagnetic", "kind_of_order_is_decided_in_this_method": true, "net_moment_μB_per_formula_unit": 0.0, "site_moments_μB": {"Mn1": [3.26, -3.26], "Mn2": [3.2, -3.2], "As": [0.15, -0.15], "P2": [0.04, -0.04]}, "list_of_orders": [{"order": "the ground state's order (spins opposed in all of the Mn2–Mn2 pairs at 2.74 Å, none of the Mn1–Mn1 pairs at 2.88 Å and all of the Mn1–Mn2 pairs at 3.39 Å)", "energy_meV_per_magnetic_atom": -26}, {"order": "spins opposed in none of the Mn2–Mn2 pairs at 2.74 Å, all of the Mn1–Mn1 pairs at 2.88 Å and none of the Mn1–Mn2 pairs at 3.39 Å", "energy_meV_per_magnetic_atom": -13.3}, {"order": "spins opposed in all of the Mn2–Mn2 pairs at 2.74 Å, none of the Mn1–Mn1 pairs at 2.88 Å and none of the Mn1–Mn2 pairs at 3.39 Å", "energy_meV_per_magnetic_atom": -9.0}, {"order": "parallel spins", "energy_meV_per_magnetic_atom": 0}]}, "structure": {"cell": {"a": 3.517, "b": 5.656, "c": 6.032}, "sites": [["Mn", "2g", 0, 0.2543, 0], ["Mn", "2h", 0.5, 0.2576, 0.4797], ["As", "1a", 0, 0, 0.6544], ["P", "1b", 0, 0.5, 0.3262], ["P", "1c", 0.5, 0, 0.1547], ["P", "1d", 0.5, 0.5, 0.8209]], "relaxed_in": "r²SCAN", "starting_structure": "a calculated one from the Materials Project"}, "ground_state": {"method": "r²SCAN", "program": "dft", "energy_above_hull_meV_per_atom": 28}, "notes_on_the_results": {"notes": ["By their coarse meshes of k-points, the list's energies can be several meV off.", "The crystal's relaxation began in space group Pm with 8 atoms in the primitive cell, and ended within 0.03 Å of the higher symmetry of space group Pmm2.", "Another structure of this formula, one from the Materials Project in space group Pmm2 too but with its atoms arranged differently, lies 12 meV per atom below the crystal.", "Spins are opposed in all of the Mn2–Mn2 pairs at 2.74 Å and in all of the Mn1–Mn1 pairs at 2.78 Å.", "This is the lowest state found from 54 collinear starts. The list's distances and energies, per Mn, are from rougher runs with fewer k-points, on one structure close to the final one. With the two compared states relaxed and with the full k-points, this state lies 6.3 meV per Mn below parallel spins. The list leaves out further states, from +17.8 up."]}}